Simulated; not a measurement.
{"material": "amorphous HfSiO₄", "defect": "Hf in place of Si", "method": "These results are calculated by density functional theory, in the hybrid HSE06 unless a key names another functional. The film is modelled by 6 periodic cells, with no surface, which were chosen from 8 for a low energy, a wide gap and few dangling bonds. First the learned potential PET-MAD-S 1.6 quenched them from the melt at about 70 K/ps, with springs to keep hot anions from pairing. r²SCAN then aged each by keeping whichever of over 100 local disturbances lowered it, and r²SCAN+rVV10 relaxed it to zero stress. Plain r²SCAN then relaxed its atoms once more. Each site is a random Si atom of a cell. The film only relaxes about the defect, and isn't melted or annealed with it, so an impurity that was there during growth may be bonded otherwise. Our plane-wave PAW DFT code relaxed each charge at fixed volume and spin, first in r²SCAN (500 eV) from distorted starts and from the neighbouring charges' structures, and then in HSE06 (450 eV) from the best of those, at Γ. Spin–orbit coupling and zero-point motion are left out. Charged cells have Kumagai and Oba's correction, and vertical levels that of Gake et al., both in our own code, with the film's dielectric constants from perturbation theory in r²SCAN, at Γ in one to three of its cells.", "known_error": "In our tests, mostly on vacancies, H and main-group guests in oxides and nitrides, a site's thermodynamic level in HSE06 moved by 0.05 eV in VASP at the same structures (root mean square), by 0.2 in a cell four times as large, and by 0.2 with 60% more starts, which moved a mean of six sites by 0.1. Most hardly moved, and a few by 1 eV or more. Those starts moved HSE06's vertical levels by 0.4 eV, and formation energies in both HSE06 and r²SCAN by 0.2, apart from two sites in Si₃N₄. Where we compared them, HSE06's gaps of such cells lay from about 1.5 eV under measured ones (SiO₂ and AlN) to about 1 over (Nb₂O₅), so whether a level near an edge is in a real film's gap isn't settled.", "check_against_measurements": "In HSE06, eleven vertical levels in amorphous oxides were 0.9 eV from measured absorption, photoemission and detrapping energies (root mean square), which misses our bar of 0.6, though an absorption also has the attraction that these leave out. The error in a change was 1.2 eV, against 2.1 for predicting none. HSE06's thermodynamic levels in two silicate glasses failed against redox potentials in melts: under 80% of pairs were in order, and changes were worse than predicting none. A melt compensates each charge and these cells don't, and the errors follow the defect's charge, by about 1 eV for each unit.", "definitions": "A level is the Fermi level at which two relaxed charges are equal in energy, whatever barrier lies between them. A vertical level keeps the atoms of its first charge, and has no attraction between electron and hole. Each method's edges are its own highest filled and lowest empty levels of the same cell with nothing added. They can be tail states, and they and the film's own traps can lie on the miscoordinated atoms that a fast quench leaves. U is the level at which a charge gains an electron less that at which it loses one. It is given only at sites where every carrier is on or beside the defect, and the spin on the Hf changes in both steps with no bond between anions made or broken, so its mean needn't be the difference of the mean levels. A carrier counts as spread if under about half of it lies in a sphere of 15 atoms' volume. So small a cell can't hold a shallow, hydrogen-like state. A state with no unpaired electron is spin-restricted. Each method has its own state of each charge, which is the lowest that it found, except that one with a spread carrier has to be 0.7 eV lower to count, and one with a carrier trapped elsewhere 0.5 eV. Charges that weren't tried can be lower, as the film itself can trap further carriers. A bond is any contact within 0.45 Å of the covalent radii's sum that no third atom bridges at over 80°. Formation energies have the Fermi level at the method's own valence edge, and exchange atoms with hcp Hf and Si. They leave out what the glass itself gained, where undoing the defect shows a gain. If the Hf held all the change, its formal valence would be the charge plus 4. An atom's spin or share is that in its Voronoi cell.", "charges_tried": ["+1", "0", "−1"], "site": "5 of 6", "place_angstrom": [11.31, 9.56, 4.89], "bonds_of_the_Si_that_was_there_in_r2scan": "O at 1.59, O at 1.60, O at 1.63, O at 1.66 Å", "the_host_cells_atoms_by_number_of_bonds_in_r2scan": {"Hf": {"5": 5, "6": 9, "7": 4}, "O": {"2": 40, "3": 29, "4": 3}, "Si": {"4": 18}}, "structure_before_relaxing_made_from_the_r2scan_host": {"lattice_angstrom": [[11.917, 0.089, -0.048], [0.1, 10.959, -0.023], [-0.044, -0.022, 11.707]], "positions_angstrom": {"Hf1": [8.77, 1.28, 11.3], "Hf2": [3.52, 7.93, 1.06], "Hf3": [5.63, 10.28, 0.23], "Hf4": [7.26, 10.35, 9.0], "Hf5": [11.68, 1.98, 4.82], "Hf6": [3.83, 9.63, 4.35], "Hf7": [6.43, 8.06, 6.2], "Hf8": [4.87, 8.41, 9.19], "Hf9": [7.52, 6.52, 8.94], "Hf10": [10.15, 3.34, 2.2], "Hf11": [7.11, 8.44, 2.9], "Hf12": [7.24, 3.29, 9.19], "Hf13": [11.33, 5.19, 5.19], "Hf14": [0.29, 3.2, 10.49], "Hf15": [1.76, 10.79, 9.39], "Hf16": [8.92, 8.49, 11.28], "Hf17": [0.06, 0.48, 0.44], "Hf18": [10.35, 4.05, 7.98], "O19": [3.36, 3.97, 8.41], "O20": [3.06, 6.53, 9.05], "O21": [10.43, 0.71, 10.25], "O22": [10.52, 1.32, 3.08], "O23": [12.01, 10.23, 8.63], "O24": [5.75, 6.94, 8.07], "O25": [9.33, 9.65, 9.22], "O26": [10.73, 4.71, 10.14], "O27": [1.11, 6.04, 4.98], "O28": [8.04, 8.33, 4.79], "O29": [8.25, 10.84, 2.82], "O30": [1.53, 7.56, 7.08], "O31": [10.36, 8.79, 5.96], "O32": [9.82, 6.41, 4.9], "O33": [5.85, 2.89, 10.71], "O34": [8.52, 4.91, 8.46], "O35": [10.9, 3.3, 6.06], "O36": [6.68, 6.6, 2.67], "O37": [0.69, 7.6, 9.62], "O38": [2.1, 0.93, 7.92], "O39": [6.04, 6.36, 5.38], "O40": [10.88, 8.17, 11.49], "O41": [10.05, 0.55, 7.5], "O42": [5.52, 9.01, 1.8], "O43": [1.62, 1.9, 5.44], "O44": [7.21, 8.32, 9.88], "O45": [6.12, 0.85, 1.35], "O46": [4.07, 4.96, 10.86], "O47": [11.17, 2.48, 0.46], "O48": [8.79, 6.39, 10.75], "O49": [5.72, 9.12, 4.58], "O50": [7.51, 0.25, 7.24], "O51": [1.34, 0.48, 1.91], "O52": [11.59, 3.72, 3.56], "O53": [8.39, 8.41, 1.4], "O54": [8.7, 1.75, 5.4], "O55": [8.72, 2.66, 7.79], "O56": [5.89, 9.38, 7.68], "O57": [8.45, 2.06, 1.49], "O58": [3.17, 10.62, 5.87], "O59": [5.26, 4.59, 3.55], "O60": [1.71, 7.49, 0.34], "O61": [3.64, 10.64, 0.53], "O62": [10.53, 9.63, 3.43], "O63": [11.61, 11.06, 5.31], "O64": [3.98, 2.03, 6.62], "O65": [7.8, 10.4, 11.31], "O66": [11.17, 5.58, 7.12], "O67": [5.84, 3.29, 7.88], "O68": [8.3, 7.44, 7.07], "O69": [1.64, 4.57, 10.28], "O70": [4.63, 8.21, 11.17], "O71": [11.74, 2.81, 8.69], "O72": [3.7, 0.37, 3.22], "O73": [0.91, 9.76, 11.18], "O74": [3.19, 7.84, 5.03], "O75": [5.96, 4.7, 0.99], "O76": [5.39, 10.35, 9.91], "O77": [4.39, 4.5, 6.05], "O78": [10.21, 10.81, 1.0], "O79": [7.63, 1.3, 9.68], "O80": [8.87, 3.71, 3.67], "O81": [2.84, 9.01, 8.9], "O82": [6.82, 2.05, 3.62], "O83": [2.78, 9.19, 2.49], "O84": [6.51, 5.19, 10.09], "O85": [8.66, 3.46, 10.85], "O86": [9.91, 4.9, 1.0], "O87": [6.94, 3.88, 5.46], "O88": [0.75, 8.63, 4.77], "O89": [1.23, 1.33, 10.74], "O90": [4.13, 6.35, 1.94], "Si91": [8.7, 1.27, 6.96], "Si92": [7.29, 1.24, 2.34], "Si93": [7.84, 2.89, 4.58], "Si94": [0.51, 8.15, 11.15], "Si95": [2.66, 1.13, 6.41], "Si96": [5.55, 4.38, 11.16], "Si97": [5.65, 4.84, 5.11], "Si98": [10.5, 10.73, 8.84], "Si99": [9.23, 7.66, 5.71], "Si100": [9.9, 10.86, 2.62], "Si101": [9.46, 4.92, 11.15], "Si102": [1.93, 7.63, 8.61], "Si103": [4.38, 3.44, 7.26], "Si104": [5.5, 5.56, 2.29], "Si105": [2.92, 10.8, 1.99], "Si106": [3.04, 4.97, 9.63], "Si107": [1.69, 7.47, 5.45], "Hf108": [11.31, 9.56, 4.89]}}, "gap_in_hse06_ev": 5.92, "gap_in_r2scan_ev": 4.71, "levels": [{"charges": "+1/0", "above_valence_edge_in_hse06_ev": 0.77, "below_conduction_edge_in_hse06_ev": 5.15, "above_valence_edge_in_r2scan_ev": 0.01, "notes_on_hse06": ["Here the spin changes on the atoms beside the Hf, and hardly on the Hf itself."]}, {"charges": "0/−1", "above_valence_edge_in_hse06_ev": 5.12, "below_conduction_edge_in_hse06_ev": 0.8, "above_valence_edge_in_r2scan_ev": 4.17, "notes_on_hse06": ["Here a carrier lies mainly on the film's atoms beyond the defect's first neighbours at charge −1, in a trap that the film has anyway or that the defect made."]}], "vertical_levels": [{"from_charge": "+1", "to_charge": "0", "above_valence_edge_in_hse06_ev": 2.64, "below_conduction_edge_in_hse06_ev": 3.28}], "states_in_hse06": [{"charge": "+1", "unpaired_electrons": 1, "carriers": "on or beside the defect", "lowest_of_the_charges_tried_at_fermi_levels": "below 0.77 eV", "formation_energy_in_r2scan_ev": -0.78, "correction_included_in_hse06_ev": 0.43, "bonds_of_the_added_Hf": "O at 1.95, O at 1.99, O at 2.03, O at 2.09, O at 2.19, O at 2.23 Å", "atoms_with_most_spin": [{"atom": "O63", "spin": 0.82, "from_the_added_atom_angstrom": 2.1, "bonds": "Hf at 2.09, Hf at 2.11 Å"}, {"atom": "O62", "spin": 0.12, "from_the_added_atom_angstrom": 2.0, "bonds": "Si at 1.58, Hf at 1.99 Å"}], "other_minima": [{"uncorrected_energy_over_this_in_hse06_ev": 0.57, "unpaired_electrons": 1}], "unpaired_electrons_tried_in_either_method": [1], "starts": {"HSE06": 3, "r²SCAN": 12}, "largest_force_ev_per_angstrom": 0.021, "relaxed_positions_of_atoms_that_moved_over_0.15_angstrom": {"Hf5": [11.27, 1.83, 4.98], "Hf7": [6.9, 8.24, 6.0], "Hf9": [7.35, 6.41, 9.11], "Hf12": [7.0, 3.16, 9.23], "Hf13": [11.41, 5.06, 5.15], "Hf18": [10.14, 3.94, 8.11], "O21": [10.41, 0.95, 10.13], "O23": [12.08, 10.42, 8.6], "O24": [5.55, 6.72, 8.49], "O25": [9.41, 9.81, 9.22], "O27": [1.28, 5.67, 5.33], "O28": [8.36, 8.56, 4.6], "O31": [10.43, 8.48, 6.74], "O32": [10.06, 6.58, 5.1], "O33": [5.63, 2.77, 10.77], "O34": [8.29, 4.75, 8.54], "O35": [10.86, 3.42, 6.18], "O38": [2.3, 0.95, 7.99], "O39": [6.29, 6.5, 5.49], "O41": [10.16, 0.64, 7.35], "O43": [1.15, 1.44, 5.59], "O47": [11.32, 2.58, 0.54], "O50": [7.61, 0.08, 7.14], "O52": [11.54, 3.62, 3.7], "O55": [8.62, 2.54, 7.84], "O56": [6.09, 9.13, 7.64], "O58": [3.3, 10.71, 5.87], "O59": [5.26, 4.75, 3.73], "O62": [10.59, 9.62, 2.96], "O63": [10.81, 10.76, 5.12], "O64": [3.52, 2.41, 6.3], "O66": [10.7, 5.74, 7.29], "O67": [5.62, 2.95, 7.87], "O68": [8.31, 7.14, 7.28], "O75": [5.79, 4.53, 1.15], "O77": [4.58, 4.74, 6.27], "O78": [10.18, 11.0, 0.81], "O84": [6.49, 4.99, 10.3], "O88": [0.47, 8.0, 4.66], "Si96": [5.41, 4.26, 11.3], "Si97": [5.77, 5.01, 5.24], "Si98": [10.57, 10.88, 8.79], "Si99": [9.83, 7.0, 6.74], "Si100": [9.86, 10.91, 2.43], "Si107": [1.65, 7.27, 5.48], "Hf108": [10.54, 8.72, 4.73]}}, {"charge": "0", "unpaired_electrons": 0, "lowest_of_the_charges_tried_at_fermi_levels": "above 0.77 eV and below 5.12 eV", "formation_energy_in_r2scan_ev": -0.76, "bonds_of_the_added_Hf": "O at 1.94, O at 1.96, O at 2.02, O at 2.04, O at 2.28, O at 2.49 Å", "other_minima": [{"uncorrected_energy_over_this_in_hse06_ev": 0.05, "unpaired_electrons": 0}], "unpaired_electrons_tried_in_either_method": [0], "starts": {"HSE06": 2, "r²SCAN": 13}, "largest_force_ev_per_angstrom": 0.024, "relaxed_positions_of_atoms_that_moved_over_0.15_angstrom": {"Hf5": [11.36, 1.77, 4.86], "Hf7": [6.9, 8.28, 6.0], "Hf9": [7.38, 6.43, 9.07], "Hf12": [7.05, 3.19, 9.22], "Hf13": [11.33, 5.06, 5.05], "Hf18": [10.15, 3.91, 8.01], "O20": [2.97, 6.57, 9.18], "O21": [10.45, 0.97, 10.19], "O22": [10.52, 1.28, 2.92], "O23": [12.05, 10.4, 8.62], "O24": [5.55, 6.71, 8.49], "O25": [9.41, 9.8, 9.33], "O27": [1.16, 5.78, 5.2], "O28": [8.36, 8.67, 4.66], "O31": [10.42, 8.45, 6.79], "O32": [10.06, 6.61, 5.02], "O33": [5.73, 2.78, 10.8], "O34": [8.34, 4.77, 8.55], "O38": [2.25, 0.94, 7.96], "O39": [6.28, 6.53, 5.48], "O43": [1.27, 1.48, 5.47], "O47": [11.31, 2.59, 0.5], "O50": [7.58, 0.06, 7.13], "O55": [8.55, 2.6, 7.74], "O56": [6.07, 9.13, 7.65], "O58": [3.36, 10.71, 5.9], "O59": [5.27, 4.78, 3.71], "O62": [10.47, 9.51, 2.88], "O63": [10.91, 10.92, 5.18], "O64": [3.58, 2.4, 6.33], "O66": [10.66, 5.7, 7.19], "O67": [5.63, 3.01, 7.9], "O68": [8.3, 7.12, 7.23], "O75": [5.85, 4.59, 1.14], "O77": [4.58, 4.75, 6.25], "O78": [10.13, 10.96, 0.76], "O84": [6.52, 5.02, 10.28], "O88": [0.52, 8.27, 4.77], "Si96": [5.47, 4.27, 11.3], "Si97": [5.78, 5.03, 5.22], "Si98": [10.54, 10.88, 8.86], "Si99": [9.82, 7.0, 6.64], "Si100": [9.85, 10.86, 2.39], "Si107": [1.62, 7.34, 5.49], "Hf108": [10.61, 9.04, 4.84]}}, {"charge": "−1", "unpaired_electrons": 1, "carriers": "some trapped elsewhere in the film", "lowest_of_the_charges_tried_at_fermi_levels": "above 5.12 eV", "formation_energy_in_r2scan_ev": 3.41, "correction_included_in_hse06_ev": -0.08, "bonds_of_the_added_Hf": "O at 1.91, O at 1.96, O at 2.04, O at 2.04, O at 2.28, O at 2.49 Å", "atoms_with_most_spin": [{"atom": "Hf13", "spin": 0.47, "from_the_added_atom_angstrom": 4.0, "bonds": "O at 1.95, O at 2.04, O at 2.07, O at 2.09, O at 2.82 Å"}, {"atom": "Hf10", "spin": 0.18, "from_the_added_atom_angstrom": 5.9, "bonds": "O at 1.98, O at 2.02, O at 2.05, O at 2.14, O at 2.25, O at 2.32 Å"}], "unpaired_electrons_tried_in_either_method": [1], "starts": {"HSE06": 2, "r²SCAN": 10}, "largest_force_ev_per_angstrom": 0.011, "relaxed_positions_of_atoms_that_moved_over_0.15_angstrom": {"Hf5": [11.31, 1.8, 4.94], "Hf7": [6.91, 8.28, 6.02], "Hf9": [7.39, 6.44, 9.07], "Hf12": [7.05, 3.2, 9.21], "Hf13": [11.32, 5.07, 4.71], "Hf18": [10.17, 4.02, 7.96], "O20": [2.95, 6.53, 9.18], "O21": [10.49, 1.05, 10.18], "O22": [10.52, 1.26, 2.92], "O23": [12.09, 10.45, 8.65], "O24": [5.56, 6.76, 8.47], "O25": [9.44, 9.88, 9.37], "O26": [10.62, 4.6, 10.09], "O27": [1.14, 5.85, 5.0], "O28": [8.34, 8.66, 4.64], "O29": [8.21, 10.9, 2.68], "O30": [1.51, 7.37, 7.09], "O31": [10.4, 8.57, 6.82], "O32": [10.08, 6.62, 5.18], "O33": [5.71, 2.79, 10.79], "O34": [8.28, 4.78, 8.5], "O35": [10.8, 3.55, 6.02], "O38": [2.37, 0.92, 8.06], "O39": [6.28, 6.53, 5.5], "O41": [10.12, 0.71, 7.51], "O43": [1.18, 1.43, 5.67], "O44": [7.38, 8.34, 9.85], "O47": [11.34, 2.6, 0.5], "O50": [7.63, 0.08, 7.15], "O52": [11.75, 3.36, 3.59], "O55": [8.58, 2.62, 7.76], "O56": [6.07, 9.18, 7.64], "O58": [3.34, 10.71, 5.91], "O59": [5.28, 4.78, 3.71], "O62": [10.44, 9.47, 2.86], "O63": [10.82, 10.91, 5.13], "O64": [3.55, 2.39, 6.33], "O66": [10.63, 5.91, 7.57], "O67": [5.64, 2.96, 7.88], "O68": [8.29, 7.21, 7.27], "O71": [11.74, 2.94, 8.5], "O75": [5.86, 4.61, 1.14], "O77": [4.61, 4.72, 6.25], "O78": [10.14, 10.95, 0.75], "O80": [9.03, 3.75, 3.74], "O84": [6.48, 5.04, 10.27], "O88": [0.54, 8.37, 4.81], "Si96": [5.46, 4.28, 11.3], "Si97": [5.8, 5.03, 5.23], "Si98": [10.59, 10.94, 8.87], "Si99": [9.87, 7.07, 6.77], "Si100": [9.86, 10.85, 2.4], "Hf108": [10.58, 9.03, 4.84]}}]}